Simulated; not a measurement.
{"formula": "Sn3N4", "space_group": "Fd-3m", "property": "the elastic constants, and the bulk, shear and Young's moduli", "method": {"name": "small strains, starting from the crystal as relaxed in vdW-DF2", "program": "VASP 6.6.1", "run_in": "vdW-DF2", "as_run": ["VASP strained the relaxed crystal, in vdW-DF2."], "in_general": "The cell is strained slightly along each independent direction, its atoms are relaxed, and the elastic constants are read from the stresses, in the ground state's own method and magnetic order. The moduli are Hill's means for a dense polycrystal at 0 K. They say how a perfect crystal gives at first, and nothing of when it yields or breaks. Our DFT code, VASP or ABINIT gives the forces and stresses, and our own scripts fit the constants to them. Outside our DFT code they also relax the atoms, and they correct VASP's stress for its cutoff."}, "notes": ["VASP strained the relaxed crystal, in vdW-DF2."], "values": {"bulk_modulus_in_GPa": 126, "shear_modulus_in_GPa": 83, "Young's_modulus_in_GPa": 205}, "structure": {"origin_choice": 2, "cell": {"a": 9.347}, "sites": [["Sn", "8a", 0.125, 0.125, 0.125], ["Sn", "16d", 0.5, 0.5, 0.5], ["N", "32e", 0.2596, 0.2596, 0.2596]], "relaxed_in": "vdW-DF2", "starting_structure": "a calculated one from the Materials Project"}, "notes_on_the_results": {"notes": ["Elastic constants in GPa (atoms relaxed under strains of about 2%): C₁₁ = 198, C₁₂ = 89.1, C₄₄ = 111.", "A polycrystal, by Hill's mean: bulk modulus 126 GPa, shear modulus 83.4 GPa, Young's modulus 205 GPa, Poisson's ratio 0.23."]}, "run_times": {"this_calculation": ["The learned potential PET-OMat, finite-difference Hessian to precondition DFT's relaxation, 2 runs (14 atoms): 7 s each on 4 vCPUs (Intel Xeon).", "VASP, vdW-DF2 relaxation in a fixed cell for the elastic constants, 2 runs (14 atoms, 9×9×9 k-mesh, 3 steps): 15 to 16 min each on 16 vCPUs (AMD EPYC).", "Together these used 8.5 vCPU-hours."]}}